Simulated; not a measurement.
{"material": "amorphous SiO₂/largely crystalline HfO₂ with an oxide layer of 50% Mg and 50% Sr, at 10.9×10¹⁴ cations/cm²", "family": "thinner and thicker dipole layers between amorphous silica and largely crystalline hafnia", "design": {"dopant": "Mg", "codopant": "Sr", "share": 50, "cations": 12}, "added_cations_1e14_per_cm2": {"Mg": 5.44, "Sr": 5.44}, "method": "Learned potentials made this structure. NEP89 quenched the two films, and PET-MAD relaxed them, and then, with every mass set to 25 u, melted the middle of the stack at 5000 K, held it at 3200 K for 4.5 ps, cooled it to 1400 K in 9 ps and then to 100 K, and relaxed it. r²SCAN at 500 eV (PAW, Γ point, dipole correction) then relaxed it for up to 12 steps, towards 0.12 eV/Å. Atoms tagged 0 stayed where the potentials put them, and those tagged 2 moved as one body. The undoped stacks' and crystalline oxides' values were calculated beforehand in the DFT code, with the same PAW files. A threshold shift is the vacuum step of a blank, which is the same stack with a layer of HfO₂, less this stack's. The blank's layer has as many cations as this one. What HSE06 adds to the blank is taken from a blank with eight. No cell was tested for whether bonds still join the silica to the hafnia.", "check_against_measurements": "At this dose the method failed its check. With La, Al and Y, mean shifts from the blank were 0.37 V off, where predicting no shift gives 0.29, though the three came out in the measured order. From the stack with no layer, which wasn't the check's zero, they were 0.20 V off. The measured values were interpolated or scaled from other doses, and the other elements and quantities are unchecked at this one. Measured with Mg alone, in other stacks: −0.2 V (Ritzenthaler et al., ICICDT 2015) and −0.5 V (Sato et al., VLSI Symposium 2008), both at unknown doses. Measured with Sr alone, in other stacks: the most negative of five caps of unknown dose (Kirsch et al., Applied Physics Letters, 2008), whose shifts were 0.25 to 0.6 V in size (Sivasubramani et al., VLSI Symposium 2007).", "limits": "There is no silicon channel, gate metal or fixed charge, and the layer was put at the interface by hand. The potentials have no explicit long-range electrostatics. PET-MAD's energies favour large dipoles more than r²SCAN's do, so it probably exaggerates differences between layers. The slab's free faces can set its gap. The melt's height is fixed by an assumed volume for each oxide, which the added thickness mostly repeats.", "note": "This is one small glass. Its step scatters from glass to glass by 0.6 to 1.2 V, depending on the layer, so only the mean of many is a prediction. A state's shares are as the DFT code divides it among the atoms, and another division would give other shares.", "zero_of_the_shifts": "The blank only adds HfO₂ to HfO₂, which should shift nothing, yet its vacuum step lies 0.41 ± 0.05 V from that of the stack with no layer, for an unknown cause. So the zero of these shifts is unsure by about that much, and those from the blank were mostly more negative than the measured ones.", "threshold_shift_of_all_cells_V": {"mean": -1.234, "standard_error": 0.091, "cells": 128, "mean_from_the_stack_with_no_layer": -0.824}, "r2SCAN": {"vacuum_step_hafnia_less_silica_eV": 0.666, "slab_gap_eV": 3.204, "highest_filled_state_shares": {"O": 0.96, "Si": 0.0, "Hf": 0.04, "Mg": 0.0, "Sr": 0.01}, "lowest_empty_state_shares": {"O": 0.68, "Si": 0.28, "Hf": 0.0, "Mg": 0.02, "Sr": 0.02}, "threshold_shift_V": -1.809, "largest_force_left_eV_per_angstrom": 0.071, "dopants": {"Mg": {"effective_coordination_number": 4.38, "oxygen_bond_angstrom": 2.016, "share_of_its_oxygens_on_Si": 0.45, "share_of_its_oxygens_on_Hf": 0.68}, "Sr": {"effective_coordination_number": 5.43, "oxygen_bond_angstrom": 2.55, "share_of_its_oxygens_on_Si": 0.37, "share_of_its_oxygens_on_Hf": 0.67}}, "Si_O_Si_bridges": 42, "oxygens_on_one_Si": 12, "O_O_bonds": 0}, "structure_from_the_learned_potentials": {"cell_angstrom": [10.5, 10.5, 30.0], "elements": "O O O O O O Si O Si Si Si O O O O O Si Si Si O O O O O O Si Si Si O O O Si O O O O Si O O O O Si O O O O Si Si O O Si Si O O Si O O O O O Si Si Si Si O O O Si O O O Si O O Hf O O Hf O Hf O O O Hf O Hf O O O O Hf O Hf Hf Hf Hf O O O O O O Hf O O O Hf O Hf O O O O Hf O O Hf Hf O O O Hf O O Hf O Hf O O O Hf Hf O O O Hf Hf O O O O Hf O O Mg O O Sr Mg Mg O O O O Sr O Mg O O Mg Mg O O Sr Sr Sr O Sr", "tags": "101110011011010001010010011000100001011110010000100011110011111001010101211122122221221112212111211211222111121122221212211221122111221221112221111111111111111111111111", "positions_angstrom": [[8.079, 2.683, 10.003], [5.072, 6.774, 6.635], [4.217, 7.368, 9.963], [8.805, 7.955, 14.018], [3.063, 6.103, 13.33], [7.881, 7.636, 6.298], [1.552, 8.604, 6.64], [6.574, 8.307, 10.972], [3.168, 6.078, 9.768], [4.148, 9.952, 6.473], [6.982, 9.849, 11.269], [2.88, 9.586, 11.977], [2.979, 3.093, 6.542], [0.143, 2.282, 13.906], [3.766, 5.393, 8.365], [9.77, 1.144, 8.729], [4.413, 2.364, 6.774], [4.89, 8.461, 15.155], [8.202, 1.289, 9.133], [3.461, 4.972, 10.925], [1.189, 4.68, 8.124], [5.832, 3.13, 6.466], [3.87, 1.25, 13.289], [2.469, 7.542, 7.505], [9.342, 5.638, 5.577], [1.286, 10.089, 11.664], [0.861, 2.574, 12.502], [9.357, 4.074, 6.023], [6.7, 7.83, 8.489], [0.802, 9.751, 7.504], [1.544, 6.412, 9.824], [0.252, 5.694, 8.985], [4.373, 0.968, 5.925], [9.897, 6.681, 7.984], [2.63, 5.498, 6.042], [6.302, 5.847, 10.386], [3.447, 0.871, 8.927], [7.978, 4.372, 11.958], [0.784, 9.882, 10.134], [5.667, 0.069, 11.822], [0.303, 9.294, 12.671], [7.42, 2.819, 6.746], [1.883, 1.278, 8.743], [1.974, 3.72, 12.715], [0.444, 3.66, 5.935], [4.423, 2.023, 8.362], [1.805, 4.212, 6.667], [0.62, 0.262, 8.743], [8.244, 9.875, 12.258], [3.784, 10.035, 8.065], [9.432, 7.019, 6.444], [6.34, 7.835, 6.912], [5.197, 6.936, 15.671], [9.683, 4.999, 9.956], [5.918, 7.276, 9.856], [1.4, 1.158, 11.953], [8.34, 2.939, 5.337], [7.462, 1.465, 7.679], [4.815, 5.278, 18.456], [3.778, 0.953, 10.498], [3.28, 4.69, 12.552], [9.294, 9.321, 13.381], [4.073, 0.392, 12.014], [3.541, 6.37, 7.09], [8.438, 3.956, 7.421], [7.483, 0.085, 9.901], [2.795, 9.296, 5.767], [8.992, 3.827, 10.878], [5.598, 9.187, 6.348], [10.27, 3.007, 11.416], [0.24, 7.899, 5.901], [10.264, 1.241, 15.08], [7.69, 2.971, 22.644], [9.946, 10.204, 18.227], [0.767, 1.211, 17.922], [9.5, 2.083, 16.199], [7.689, 9.972, 22.645], [3.851, 1.218, 23.142], [4.492, 2.529, 18.648], [1.186, 6.466, 24.237], [7.733, 1.22, 24.602], [10.218, 6.468, 22.843], [10.217, 2.968, 22.845], [5.141, 2.842, 20.52], [2.48, 4.717, 24.613], [1.186, 2.966, 24.237], [6.354, 1.241, 20.904], [2.157, 5.528, 16.847], [9.321, 1.134, 21.057], [7.733, 4.719, 24.6], [6.44, 2.966, 24.231], [10.284, 6.474, 18.756], [9.103, 4.718, 23.129], [6.074, 5.527, 16.908], [3.378, 3.774, 17.443], [2.928, 10.031, 19.934], [0.04, 1.217, 24.658], [5.951, 7.656, 20.101], [3.736, 1.204, 20.991], [5.294, 1.216, 24.663], [1.185, 0.692, 19.933], [3.59, 7.711, 18.422], [1.186, 9.966, 24.238], [0.039, 4.718, 24.659], [2.44, 6.47, 22.656], [4.281, 4.666, 21.033], [1.664, 7.122, 18.042], [7.052, 7.128, 17.613], [5.029, 0.996, 17.224], [10.216, 9.967, 22.846], [9.692, 2.482, 18.801], [5.006, 10.071, 19.118], [4.964, 9.967, 22.85], [6.44, 6.466, 24.231], [2.481, 1.22, 24.614], [5.293, 8.216, 24.662], [0.417, 6.608, 20.733], [9.103, 1.217, 23.13], [2.627, 0.024, 17.924], [2.438, 2.972, 22.654], [7.691, 6.471, 22.644], [4.127, 6.556, 20.107], [3.236, 8.435, 15.004], [2.481, 8.219, 24.611], [3.852, 8.217, 23.14], [9.413, 8.043, 21.024], [6.232, 9.718, 20.724], [5.293, 4.717, 24.662], [7.732, 8.218, 24.599], [1.595, 3.09, 18.118], [9.997, 9.868, 20.191], [7.956, 1.83, 19.616], [0.039, 8.216, 24.659], [4.964, 2.967, 22.85], [9.793, 4.951, 20.992], [6.44, 9.966, 24.232], [9.104, 8.217, 23.129], [2.138, 5.941, 19.877], [6.938, 3.558, 19.89], [1.236, 8.562, 19.888], [4.965, 6.466, 22.848], [3.851, 4.716, 23.141], [2.438, 9.973, 22.655], [6.944, 1.353, 17.953], [3.46, 8.009, 13.04], [4.51, 4.484, 15.858], [5.285, 9.492, 16.358], [5.77, 3.594, 10.823], [5.503, 8.364, 18.116], [2.168, 9.6, 16.176], [7.888, 9.901, 19.753], [1.042, 0.649, 15.865], [9.372, 10.465, 14.56], [3.529, 2.125, 16.309], [7.142, 6.547, 12.805], [5.352, 8.421, 13.605], [3.366, 6.072, 15.335], [7.625, 4.357, 16.678], [4.634, 3.958, 12.991], [7.573, 2.41, 16.412], [4.537, 2.614, 14.589], [3.741, 8.394, 21.046], [5.965, 1.749, 15.618], [8.992, 8.56, 16.704], [7.732, 6.027, 19.996], [10.07, 4.366, 17.305], [0.893, 8.218, 16.651], [0.902, 3.025, 20.654]]}, "structure_after_r2SCAN": {"cell_angstrom": [10.5, 10.5, 30.0], "elements": "O O O O O O Si O Si Si Si O O O O O Si Si Si O O O O O O Si Si Si O O O Si O O O O Si O O O O Si O O O O Si Si O O Si Si O O Si O O O O O Si Si Si Si O O O Si O O O Si O O Hf O O Hf O Hf O O O Hf O Hf O O O O Hf O Hf Hf Hf Hf O O O O O O Hf O O O Hf O Hf O O O O Hf O O Hf Hf O O O Hf O O Hf O Hf O O O Hf Hf O O O Hf Hf O O O O Hf O O Mg O O Sr Mg Mg O O O O Sr O Mg O O Mg Mg O O Sr Sr Sr O Sr", "tags": "101110011011010001010010011000100001011110010000100011110011111001010101211122122221221112212111211211222111121122221212211221122111221221112221111111111111111111111111", "positions_angstrom": [[8.091, 2.677, 9.991], [5.072, 6.774, 6.635], [4.208, 7.352, 9.951], [8.762, 7.809, 13.884], [3.014, 5.958, 13.278], [7.881, 7.636, 6.298], [1.552, 8.604, 6.64], [6.57, 8.254, 10.953], [3.171, 6.056, 9.773], [4.148, 9.952, 6.473], [6.993, 9.792, 11.228], [2.872, 9.491, 11.93], [2.979, 3.093, 6.542], [0.235, 2.131, 13.941], [3.766, 5.393, 8.365], [9.77, 1.144, 8.729], [4.413, 2.364, 6.774], [4.938, 8.19, 15.063], [8.202, 1.289, 9.133], [3.444, 4.905, 10.876], [1.189, 4.68, 8.124], [5.832, 3.13, 6.466], [3.824, 1.142, 13.247], [2.469, 7.542, 7.505], [9.342, 5.638, 5.577], [1.281, 9.985, 11.615], [0.848, 2.462, 12.503], [9.357, 4.074, 6.023], [6.7, 7.83, 8.489], [0.802, 9.751, 7.504], [1.545, 6.41, 9.811], [0.252, 5.694, 8.985], [4.373, 0.968, 5.925], [9.897, 6.681, 7.984], [2.63, 5.498, 6.042], [6.257, 5.781, 10.295], [3.447, 0.871, 8.927], [7.932, 4.369, 11.933], [0.789, 9.811, 10.074], [5.689, 0.031, 11.785], [0.32, 9.12, 12.585], [7.42, 2.819, 6.746], [1.883, 1.278, 8.743], [1.993, 3.577, 12.639], [0.444, 3.66, 5.935], [4.423, 2.023, 8.362], [1.805, 4.212, 6.667], [0.62, 0.262, 8.743], [8.295, 9.803, 12.154], [3.784, 10.035, 8.065], [9.432, 7.019, 6.444], [6.34, 7.835, 6.912], [5.406, 6.628, 15.315], [9.708, 4.958, 9.952], [5.91, 7.24, 9.846], [1.324, 1.057, 11.873], [8.34, 2.939, 5.337], [7.462, 1.465, 7.679], [4.853, 4.959, 18.329], [3.778, 0.884, 10.486], [3.275, 4.566, 12.499], [9.297, 9.171, 13.282], [4.082, 0.281, 11.992], [3.541, 6.37, 7.09], [8.438, 3.956, 7.421], [7.472, 0.068, 9.862], [2.795, 9.296, 5.767], [8.985, 3.818, 10.899], [5.598, 9.187, 6.348], [10.212, 2.972, 11.496], [0.24, 7.899, 5.901], [10.313, 1.014, 15.037], [7.647, 2.551, 22.538], [9.939, 9.852, 18.121], [0.766, 0.862, 17.872], [9.516, 1.8, 16.163], [7.646, 9.552, 22.539], [3.808, 0.797, 23.036], [4.498, 2.204, 18.566], [1.143, 6.046, 24.131], [7.691, 0.799, 24.496], [10.175, 6.048, 22.737], [10.174, 2.548, 22.739], [5.138, 2.449, 20.452], [2.438, 4.297, 24.507], [1.143, 2.546, 24.131], [6.354, 0.844, 20.808], [2.13, 5.198, 16.772], [9.299, 0.721, 20.954], [7.69, 4.299, 24.494], [6.398, 2.546, 24.125], [10.246, 6.124, 18.653], [9.06, 4.298, 23.023], [6.083, 5.225, 16.752], [3.365, 3.471, 17.383], [2.931, 9.643, 19.845], [-0.003, 0.797, 24.552], [5.934, 7.28, 20.006], [3.722, 0.801, 20.888], [5.251, 0.796, 24.557], [1.166, 0.296, 19.842], [3.587, 7.346, 18.284], [1.144, 9.546, 24.132], [-0.004, 4.298, 24.553], [2.397, 6.05, 22.55], [4.245, 4.266, 20.911], [1.624, 6.803, 17.975], [7.015, 6.816, 17.49], [5.024, 0.692, 17.153], [10.173, 9.546, 22.74], [9.686, 2.126, 18.736], [4.994, 9.716, 19.04], [4.921, 9.547, 22.744], [6.397, 6.046, 24.125], [2.438, 0.8, 24.508], [5.25, 7.796, 24.556], [0.391, 6.197, 20.645], [9.061, 0.797, 23.024], [2.644, -0.309, 17.835], [2.396, 2.551, 22.548], [7.648, 6.051, 22.538], [4.12, 6.163, 19.989], [3.273, 8.063, 15.048], [2.438, 7.799, 24.505], [3.81, 7.796, 23.034], [9.406, 7.635, 20.919], [6.237, 9.334, 20.654], [5.25, 4.297, 24.556], [7.69, 7.798, 24.493], [1.608, 2.744, 18.058], [9.975, 9.465, 20.086], [7.95, 1.456, 19.537], [-0.004, 7.796, 24.553], [4.922, 2.547, 22.744], [9.781, 4.544, 20.872], [6.398, 9.546, 24.126], [9.061, 7.797, 23.023], [2.124, 5.574, 19.757], [6.924, 3.176, 19.81], [1.213, 8.18, 19.738], [4.922, 6.046, 22.742], [3.808, 4.296, 23.035], [2.396, 9.553, 22.549], [6.946, 1.005, 17.86], [3.346, 7.879, 13.046], [4.472, 4.244, 15.75], [5.346, 9.166, 16.289], [5.78, 3.538, 10.81], [5.503, 8.038, 18.068], [2.141, 9.252, 16.154], [7.876, 9.486, 19.643], [1.061, 0.332, 15.784], [9.384, 10.313, 14.436], [3.528, 1.853, 16.24], [6.958, 6.442, 12.927], [5.237, 8.376, 13.481], [3.344, 5.864, 15.299], [7.629, 4.061, 16.565], [4.646, 3.851, 12.909], [7.576, 2.098, 16.342], [4.542, 2.435, 14.577], [3.697, 7.982, 20.934], [5.956, 1.473, 15.541], [8.96, 8.217, 16.66], [7.706, 5.639, 19.882], [10.1, 4.035, 17.26], [0.86, 7.86, 16.536], [0.888, 2.628, 20.576]]}, "run_times": ["melt and quench of 2 cells with the learned potential PET-MAD, 64 runs (168 atoms): 3,238 to 5,884 s each on 4 vCPUs (AMD EPYC, Intel Xeon).", "r²SCAN relaxation, 128 runs (168 atoms): 125 to 979 s each on 16 vCPUs (AMD EPYC, Intel Xeon).", "HSE06 single point, 4 runs (168 atoms): 448 to 914 s each on 16 vCPUs (AMD EPYC, Intel Xeon)."]}